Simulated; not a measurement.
{"formula": "Ba5Bi3", "space_group": "P6_3/mcm", "property": "lattice thermal conductivity", "of": {"temperature_K": 300}, "method": {"name": "the phonons' Boltzmann equation with three-phonon, four-phonon and isotope scattering but none by spins, and wave-like tunnelling between branches, on forces from r²SCAN+rVV10", "program": "The DFT code, phono3py 4.13 and FourPhonon 1.3, with our own scripts for the force constants", "known_error": "In our test of r²SCAN near 300 K on 44 crystals that are bonded in three dimensions, it lay typically 13% above single crystals' measured values and 50% above polycrystals', and one in ten was off by a factor of 2. None of those was a metal or a magnet, or held hydrogen."}, "notes": ["The conductivity is a mean over directions, for the perfect lattice as it is at 0 K, whether or not that survives to this temperature.", "The force constants were fitted to the forces in 54 randomly displaced supercells, without the long-range forces of Born charges, for which the crystal's gap in r²SCAN+rVV10 is too narrow.", "The forces are those of the ferromagnetic state that was calculated, at 0 K. Heat that the spins carry is left out, and so is their scattering of phonons. That scattering would lower the lattice's part, above all where the spins are disordered. In our test at 300 K, MnF₂, MnO and MnTe, and NiO and Fe₂O₃ with a U, came out at 0.7 to 1.4 times their measured conductivities, but Cr₂O₃ at 3.4 times.", "The strongest bonds set the cubic forces' share, which says little of a loosely held atom.", "The carriers' medians are weighted by the heat that each mode carries, and that of the free path needn't be the product of the other two. These medians follow whichever modes still carry the heat, so more scattering can raise them.", "Branches are counted from the lowest at each wavevector.", "The phonons' mesh has 441 wavevectors, and a listed mode's share of the heat is that of all its equivalent wavevectors together. The modes nearest Γ also stand for the longer waves that the mesh misses, so their shares, and those of the lowest frequencies, depend on the mesh. The four-phonon rates are sampled at random, so the lifetime and share of a mode that is scattered mostly that way can be far off.", "Tunnelling between branches is in the conductivity, and is left out of the shares of the heat and of the medians.", "The grains' walls are taken to scatter every phonon. The values by axis within one grain have the bulk crystal's tunnelling.", "An element's sites are numbered in the order in which the structure lists them.", "The heat capacity and the diffusivity too are the vibrations' alone.", "Wavevectors q are in the reciprocal axes of the conventional cell.", "The vibrations are calculated without spin–orbit coupling, which can shift them with such heavy atoms.", "The remaining notes are on the crystal's structure and ground state.", "Without spin–orbit coupling, the gap in r²SCAN+rVV10 of a compound of Pb, Bi or Po can be far wider than the real one, as it is in PbTe and Bi₂Te₃.", "With spin–orbit coupling a gap in r²SCAN+rVV10 is usually too narrow, so it needn't be nearer the real one than the gap without.", "r²SCAN+rVV10 can choose the wrong magnetic order, or give one to a crystal that really has none."], "caution": "The crystal's structure or ground state is in some doubt; see the notes after the results.", "values": {"conductivity_W_per_m_K": 0.54, "conductivity_by_axis_W_per_m_K": {"a": 0.6, "b": 0.6, "c": 0.43}, "isotopically_pure_conductivity_W_per_m_K": 0.54, "conductivity_in_100_nm_grains_W_per_m_K": 0.5, "conductivity_by_axis_within_one_100_nm_grain_W_per_m_K": {"a": 0.55, "b": 0.55, "c": 0.41}, "frequency_below_which_heat_is_carried_in_100_nm_grains_cm-1": {"50%": 48, "90%": 81}, "percent_of_heat_by_the_lowest_three_branches_in_100_nm_grains": 24, "lattice_thermal_diffusivity_mm2_per_s": 0.58, "isochoric_heat_capacity_MJ_per_m3_K": 0.93, "heat_carriers": {"median_free_path_nm": 4.0, "median_speed_km_per_s": 0.99, "median_lifetime_ps": 4.3, "percent_of_heat_capacity_that_carries_half_the_heat": 5.6}, "frequency_below_which_heat_is_carried_cm-1": {"50%": 45, "90%": 79}, "percent_of_heat_by_frequency_cm-1": {"0 to 20": 20, "20 to 30": 16, "30 to 40": 7, "40 to 50": 13, "50 to 60": 14, "60 to 70": 11, "70 to 80": 10, "80 to 90": 4, "90 to 100": 4, "over 100": 2}, "percent_of_heat_by_branch": {"1": 5, "2": 19, "3": 5, "4": 5, "5": 6, "6": 2, "7 to 48": 58}, "modes_that_carry_the_most_heat": [{"branch": 2, "at": "q = (1/7, 0, 0)", "equivalent_wavevectors": 6, "frequency_cm-1": 10, "speed_km_per_s": 1.9, "lifetime_ps": 53, "percent_of_heat": 6.5}, {"branch": 4, "at": "q = (1/7, 0, 0)", "equivalent_wavevectors": 6, "frequency_cm-1": 17, "speed_km_per_s": 3.1, "lifetime_ps": 8.2, "percent_of_heat": 2.9}, {"branch": 5, "at": "q = (1/7, 0, 1/9)", "equivalent_wavevectors": 12, "frequency_cm-1": 21, "speed_km_per_s": 2.4, "lifetime_ps": 6.4, "percent_of_heat": 2.1}, {"branch": 2, "at": "q = (1/7, 0, 1/9)", "equivalent_wavevectors": 12, "frequency_cm-1": 12, "speed_km_per_s": 1.7, "lifetime_ps": 12, "percent_of_heat": 2.1}, {"branch": 2, "at": "q = (1/7, 1/7, 0)", "equivalent_wavevectors": 6, "frequency_cm-1": 17, "speed_km_per_s": 1.8, "lifetime_ps": 23, "percent_of_heat": 1.8}, {"branch": 2, "at": "q = (1/7, 1/7, 1/9)", "equivalent_wavevectors": 12, "frequency_cm-1": 18, "speed_km_per_s": 1.6, "lifetime_ps": 9.8, "percent_of_heat": 1.3}, {"branch": 11, "at": "q = (2/7, 1/7, 1/9)", "equivalent_wavevectors": 24, "frequency_cm-1": 44, "speed_km_per_s": 1.8, "lifetime_ps": 4.3, "percent_of_heat": 1.2}, {"branch": 11, "at": "q = (2/7, 1/7, 0)", "equivalent_wavevectors": 12, "frequency_cm-1": 43, "speed_km_per_s": 2.1, "lifetime_ps": 5.7, "percent_of_heat": 1.1}], "heat_capacity_weighted_anharmonic_linewidth_percent_of_frequency": 3.8, "cubic_forces_at_classical_thermal_displacements_percent_of_harmonic": 19, "four_phonon_percent_of_heat_carrying_phonons_scattering": 23, "tunnelling_percent_of_conductivity": 23}, "structure": {"cell": {"a": 10.195, "c": 7.842}, "sites": [["Ba", "4d", "1/3", "2/3", 0], ["Ba", "6g", 0.2544, 0, 0.25], ["Bi", "6g", 0.6092, 0, 0.25]], "relaxed_in": "r²SCAN+rVV10", "starting_structure": "a calculated one from the Materials Project"}, "ground_state": {"method": "r²SCAN+rVV10", "program": "dft", "energy_above_hull_meV_per_atom": 0, "magnetic_order": "ferromagnetic", "kind_of_order_is_decided_in_this_method": false}, "notes_on_the_results": {"notes": ["The conductivity would be 36% higher without four-phonon scattering, and unchanged in the relaxation-time approximation.", "Our own correction for the longest sound waves, which phono3py's mesh samples poorly, gives 6% of the conductivity.", "Tunnelling isn't calculated again for the mean values without four-phonon scattering, with one isotope of each element and in grains, but is held at 0.12 W/(m K).", "By the fitted force constants, the lowest optical mode at Γ is 15 cm⁻¹, with 87% of its kinetic energy on Ba (61% on Ba2 and 26% on Ba1) and 13% on Bi; and the lowest mode of the waves that double the cell, at M, is 13 cm⁻¹, moving the atoms mostly along c, with 89% of its kinetic energy on Ba (74% on Ba2 and 16% on Ba1) and 11% on Bi. Under 40 cm⁻¹ the fit can be off by tens of cm⁻¹, and can hide a weak instability.", "A separate calculation of its harmonic spectrum, by frozen waves, found no imaginary mode at its own wavevectors.", "The remaining notes are on the crystal's structure and ground state.", "The magnetic order is undecided, since a rougher run with opposed spins, which are slight within the atomic spheres, ended near or below parallel spins and wasn't followed up."]}, "run_times": {"this_property": ["Drawing of randomly displaced supercells: 1 s on 4 vCPUs (AMD EPYC).", "r²SCAN+rVV10 single point, 58 runs (spin-polarised): from 54 s (48 atoms, 12 k-points) to 9.3 min (64 atoms, 16 k-points) on 16 vCPUs (AMD EPYC), summing to 2.6 h.", "phono3py and FourPhonon, phonon Boltzmann transport with three-phonon scattering and randomly sampled four-phonon processes, after a fit of force constants to given forces (16 atoms, 441 three-phonon q-points): 88 s on 16 vCPUs (Intel Xeon).", "Together these used 42 vCPU-hours."]}}